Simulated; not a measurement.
{"formula": "AuZn12Ga6", "space_group": "R-3", "property": "relaxed structure and formation energy", "method": {"name": "r²SCAN", "program": "dft", "known_error": "On alloys and other crystals with few anions or none in our tests, it missed measured formation enthalpies by 0.05 eV per atom and volumes by 1.5% on average. Its competing phases and elements may have used any of our builds. Put on one zero, their energies agreed within 0.13 meV per atom in nine of ten, but about one magnetic run in fifty ended in another state."}, "notes": ["The values with spin–orbit coupling rest on a further run, with no atom moved. All the others leave it out.", "The hull is built from a list of measured and predicted phases of these elements, in the same method. Most of those were relaxed by a learned potential and then loosely by DFT, which in a few left the potential's cell as it was.", "In our tests the cohesive energies of 22 transition metals missed by 0.4 eV per atom on average, and a compound carries its elements' errors in proportion.", "The states at the Fermi level are averaged over about 0.1 eV.", "A label such as Zn1 counts that element's sites, in the structure's order.", "The formation energy is relative to fcc Au, hcp Zn and α-Ga.", "Our list of phases has no other structure of this formula, so none was compared."], "structure": {"cell": {"a": 10.439, "c": 10.274}, "sites": [["Au", "3a", 0, 0, 0], ["Zn", "18f", 0.0486, 0.2565, 0.9337], ["Zn", "18f", 0.0524, 0.2565, 0.4421], ["Ga", "18f", 0.0333, 0.1689, 0.6932]], "relaxed_in": "r²SCAN", "before_relaxation": {"source": "a calculated one from the Alexandria database", "space_group": "R-3", "cell": {"a": 10.787, "c": 10.014}, "sites": [["Au", "3a", 0, 0, 0], ["Zn", "18f", 0.0489, 0.2601, 0.9474], ["Zn", "18f", 0.0654, 0.2616, 0.4428], ["Ga", "18f", 0.037, 0.1662, 0.7017]]}}, "values": {"formation_energy_eV_per_atom": 0.047, "energy_above_hull_meV_per_atom": 85, "cohesive_energy_eV_per_atom": 1.96, "band_gap_eV": 0.0, "states_at_fermi_level_per_eV_per_atom": 0.29, "unenhanced_sommerfeld_coefficient_mJ_per_K2_per_mol_of_atoms": 0.69, "density_g_per_cm3": 7.19, "volume_Å3_per_atom": 17.01, "magnetic_order": "none", "formation_energy_with_spin_orbit_eV_per_atom": 0.045, "band_gap_with_spin_orbit_eV": 0.0, "states_at_fermi_level_with_spin_orbit_per_eV_per_atom": 0.3, "dimensions_of_bonding": 3, "is_polar": false, "nearest_neighbours_Å": {"Au–Zn": 2.56, "Zn–Ga": 2.56}, "neighbours": {"Au": "6 Zn at 2.56 Å", "Zn1": "1 Au at 2.56 Å, 5 Zn at 2.57 to 2.99 Å and 3 Ga (2 at 2.61 and 1 at 2.98 Å)", "Zn2": "4 Ga at 2.56 to 2.71 Å and 5 Zn (4 at 2.57 to 2.72 and 1 at 3.07 Å)", "Ga": "7 Zn at 2.56 to 2.98 Å and 2 Ga at 2.80 Å"}, "shortest_distances_of_other_pairs_Å": {"Au–Ga": 3.54}, "lowest_mixture_of_other_formulas": [{"formula": "Zn", "share_of_atoms": 0.474}, {"formula": "Ga", "share_of_atoms": 0.316}, {"formula": "AuZn3", "space_group": "Pm-3n", "share_of_atoms": 0.21, "formation_energy_eV_per_atom": -0.18, "structure_is_from": "the Materials Project"}], "energy_above_that_mixture_meV_per_atom": 85}, "notes_on_the_results": {"notes": ["DFT reaches this structure both by itself and after a learned potential has taken the relaxation's first steps. No distortion of lower symmetry was looked for, except any that an order of spins or orbitals brings, so the crystal may be unstable against one.", "No lower state came from starting with parallel spins."]}, "run_times": {"relaxation_and_ground_state": ["The learned potential PET-MAD, first guess at the structure, which DFT may not use (19 atoms): 14 s on 4 vCPUs (AMD EPYC).", "r²SCAN single point, 3 runs (19 atoms): from 23 s (54 k-points, spin-polarised) to 29 s (5×5×5 k-mesh, light settings) on 4 vCPUs (Intel Xeon), summing to 77 s.", "r²SCAN single point, 3 runs (19 atoms): from 6 s (5×5×5 k-mesh, spin-polarised, light settings) to 24 s (275 k-points) on 16 vCPUs, summing to 52 s.", "r²SCAN relaxation, 3 runs (19 atoms): from 5 s (54 k-points, 5 steps) to 23 s (275 k-points, 4 steps) on 16 vCPUs, summing to 48 s.", "r²SCAN single point with band energies (19 atoms, 160 k-points, bands at 138 k-points): 25 s on 16 vCPUs (Intel Xeon).", "r²SCAN single point with density of states (19 atoms, 81 k-points, 648-point k-mesh for the density of states): 27 s on 16 vCPUs (Intel Xeon).", "r²SCAN+SOC single point with density of states (19 atoms, 81 k-points, 648-point k-mesh for the density of states): 34 s on 16 vCPUs (AMD EPYC).", "Together these used 56 vCPU-minutes."]}}